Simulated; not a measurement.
{"formula": "Ce3Pa2PuN6", "space_group": "C2/m", "property": "Bader charges", "method": {"name": "r²SCAN, with Bader's analysis of the density", "program": "our DFT code", "known_error": "In our tests on over 100 crystals, our DFT code's and VASP's mean charges of an element differed by 0.01 e in the median, and by about 0.3 e at most, in perchlorates, where our DFT code's match a calculation with all the electrons."}, "notes": ["A Bader charge is not an oxidation state: in a salt it's usually smaller, and in an alloy it also counts how the atoms share the space.", "Our own script averages the atoms' charges, and gives any maximum of the density on a bond between two like atoms of a non-metal or metalloid to those atoms.", "Electrons between the atoms, as in an electride, count as an atom's unless the density has a maximum there.", "The values leave out spin–orbit coupling.", "The remaining notes are on the crystal's structure and ground state.", "Few compounds of Pa have been made, so a missing competing phase is likelier than usual.", "r²SCAN leaves the 4f electron of trivalent Ce at the Fermi level, which can make an insulator a metal. A partly filled 4f shell has several states in r²SCAN, and a calculation can end in one that is up to 0.1 eV per atom above the lowest.", "A partly filled 5f shell has several states in r²SCAN, and a calculation can end in one that is up to 0.1 eV per atom above the lowest, with another gap and another ranking of the magnetic orders. In our tests, r²SCAN's volumes for metals with moments on plutonium ran from 6% too small to 10% too large.", "The ground state's moments on plutonium are the spins alone, without the orbital moments that spin–orbit coupling brings. The real moments on plutonium, and their order, may be quite different, and in many such metals they vanish.", "DFT can miss strong correlation in the 5f bands of protactinium and plutonium, so the real states at the Fermi level may be quite different.", "r²SCAN can give a metal moments that are too large, or that the real one lacks, and can choose the wrong order."], "structure": {"cell": {"a": 6.151, "b": 10.649, "c": 6.163, "beta": 109.4}, "sites": [["Ce", "2a", 0, 0, 0], ["Ce", "4g", 0, 0.3354, 0], ["Pa", "4h", 0, 0.1665, 0.5], ["Pu", "2d", 0, 0.5, 0.5], ["N", "4i", 0.2287, 0, 0.7225], ["N", "8j", 0.2474, 0.326, 0.7235]], "relaxed_in": "r²SCAN", "starting_structure": "a calculated one from the Alexandria database"}, "values": {"mean_charges_e": {"Ce": 1.51, "Pa": 2.23, "Pu": 1.62, "N": -1.77}, "mean_basin_volumes_Å3": {"Ce": 19.2, "Pa": 17.4, "Pu": 18.4, "N": 13.2}}, "ground_state": {"method": "r²SCAN", "program": "our DFT code", "energy_above_hull_meV_per_atom": 3, "magnetic_order": "antiferromagnetic"}, "run_times": {"this_property": ["Our DFT code, r²SCAN single point with Bader charges (24 atoms, 256 k-points, spin-polarised): 5.8 min on 16 vCPUs (AMD EPYC)."]}}